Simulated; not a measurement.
{"series": "A free film of a compound in the phase monoclinic (P2₁/c) with (001) faces, 3 layers of cations thick, at its crystal's own lattice, bare", "what_changes": "the compound", "about": "These values are gathered from the members' own records, and the series may have further members that aren't given here. A pair of members is compared in the methods that have both. The methods disagree on it if two put it in opposite orders, each by more than any stated margin, and it's otherwise too close to tell if one is within that margin. Signs are counted likewise. A percentage is null where the mean size is within the margin. Agreement between methods doesn't show that they're right.", "quantities": [{"quantity": "the mean surface energy of its two faces, in J/m²", "methods_and_checks": ["Single points, in VASP unless another code is named, on r²SCAN+rVV10 structures that the learned potential PET-MAD searched, at 0 K with static nuclei. One-shot HSE06 is HSE06's energy and levels on r²SCAN+rVV10's orbitals, without self-consistency. r²SCAN+rVV10's bare surface energies, as means over Wulff shapes, against 17 measured on oxides, nearly all by calorimetry on powders: 28% off on average (our mark is 25%), and 7 are too large in size; the changes between them are 79% off (mark 50%), and 37 of 49 go the right way. This missed our marks. The measurements disagree too: monoclinic ZrO2 has 3.45 J/m² by its heat of solution (Radha et al., 2009), and 1.93 by that of adsorbing water (Drazin and Castro, 2015). r²SCAN+rVV10's shifts of the outer atoms, against 18 from diffraction on TiO2, Al2O3, MgO and ZnO: 64% off on average (our mark is 40%), and 12 are too large in size; 16 of 18 have the right sign. This missed our marks. A search with twice the effort, from another seed, found a lower form, by over 0.02 J/m², in 0 of 40 bare films that keep their phase. The largest gain was 0.00 J/m², or 0% of their mean surface energy. The records give the forms so found, but a film with no such start may have missed as much."], "members": [{"member": "HfO2", "note": "A film that we count as having left this phase is 0.32 J/m² lower in r²SCAN+rVV10. Any faces with which it leaves its phase are passed over, so its faces needn't be those that it has at other thicknesses.", "r²SCAN+rVV10": 2.239, "r²SCAN": 1.989, "PBEsol": 1.887, "LDA": 2.16, "one-shot HSE06": 1.836, "HSE06": 1.831}, {"member": "ZrO2", "note": "A film that we count as having left this phase is 0.29 J/m² lower in r²SCAN+rVV10. Any faces with which it leaves its phase are passed over, so its faces needn't be those that it has at other thicknesses.", "r²SCAN+rVV10": 2.016, "r²SCAN": 1.787, "PBEsol": 1.712, "LDA": 1.983, "one-shot HSE06": 1.677, "HSE06": 1.677}, {"member": "Hf0.5Zr0.5O2", "note": "A film that we count as having left this phase is 0.28 J/m² lower in r²SCAN+rVV10. Any faces with which it leaves its phase are passed over, so its faces needn't be those that it has at other thicknesses.", "r²SCAN+rVV10": 2.103, "r²SCAN": 1.864, "PBEsol": 1.783, "LDA": 2.054, "one-shot HSE06": 1.738, "HSE06": 1.736}], "agreement": {"margin": 0.02, "all methods": {"on_each_member's_sign": {"agree": 3, "disagree": 0}, "on_each_pair's_order": {"agree": 3, "disagree": 0}}, "r²SCAN against r²SCAN+rVV10": {"on_each_member's_sign": {"agree": 3, "disagree": 0}, "on_each_pair's_order": {"agree": 3, "disagree": 0}, "mean_difference": -0.239, "mean_absolute_difference_as_percent_of_the_mean_size": 11.3, "mean_absolute_difference_in_changes_between_members_as_percent_of_their_mean_size": 9.4}, "PBEsol against r²SCAN+rVV10": {"on_each_member's_sign": {"agree": 3, "disagree": 0}, "on_each_pair's_order": {"agree": 3, "disagree": 0}, "mean_difference": -0.325, "mean_absolute_difference_as_percent_of_the_mean_size": 15.4, "mean_absolute_difference_in_changes_between_members_as_percent_of_their_mean_size": 21.5}, "LDA against r²SCAN+rVV10": {"on_each_member's_sign": {"agree": 3, "disagree": 0}, "on_each_pair's_order": {"agree": 3, "disagree": 0}, "mean_difference": -0.0537, "mean_absolute_difference_as_percent_of_the_mean_size": 2.5, "mean_absolute_difference_in_changes_between_members_as_percent_of_their_mean_size": 20.6}, "one-shot HSE06 against r²SCAN+rVV10": {"on_each_member's_sign": {"agree": 3, "disagree": 0}, "on_each_pair's_order": {"agree": 3, "disagree": 0}, "mean_difference": -0.369, "mean_absolute_difference_as_percent_of_the_mean_size": 17.4, "mean_absolute_difference_in_changes_between_members_as_percent_of_their_mean_size": 28.7}, "HSE06 against r²SCAN+rVV10": {"on_each_member's_sign": {"agree": 3, "disagree": 0}, "on_each_pair's_order": {"agree": 3, "disagree": 0}, "mean_difference": -0.371, "mean_absolute_difference_as_percent_of_the_mean_size": 17.5, "mean_absolute_difference_in_changes_between_members_as_percent_of_their_mean_size": 30.9}}}, {"quantity": "the film's energy over the compound's usual crystal, in meV per cation", "methods_and_checks": ["Single points, in VASP unless another code is named, on r²SCAN+rVV10 structures that the learned potential PET-MAD searched, at 0 K with static nuclei. One-shot HSE06 is HSE06's energy and levels on r²SCAN+rVV10's orbitals, without self-consistency. r²SCAN+rVV10's bare surface energies, as means over Wulff shapes, against 17 measured on oxides, nearly all by calorimetry on powders: 28% off on average (our mark is 25%), and 7 are too large in size; the changes between them are 79% off (mark 50%), and 37 of 49 go the right way. This missed our marks. The measurements disagree too: monoclinic ZrO2 has 3.45 J/m² by its heat of solution (Radha et al., 2009), and 1.93 by that of adsorbing water (Drazin and Castro, 2015). r²SCAN+rVV10's shifts of the outer atoms, against 18 from diffraction on TiO2, Al2O3, MgO and ZnO: 64% off on average (our mark is 40%), and 12 are too large in size; 16 of 18 have the right sign. This missed our marks. A search with twice the effort, from another seed, found a lower form, by over 0.02 J/m², in 0 of 40 bare films that keep their phase. The largest gain was 0.00 J/m², or 0% of their mean surface energy. The records give the forms so found, but a film with no such start may have missed as much."], "members": [{"member": "HfO2", "note": "A film that we count as having left this phase is 0.32 J/m² lower in r²SCAN+rVV10. Any faces with which it leaves its phase are passed over, so its faces needn't be those that it has at other thicknesses.", "r²SCAN+rVV10": 1228.0, "r²SCAN": 1090.8, "PBEsol": 1035.2, "LDA": 1184.9, "one-shot HSE06": 1007.1, "HSE06": 1004.4}, {"member": "ZrO2", "note": "A film that we count as having left this phase is 0.29 J/m² lower in r²SCAN+rVV10. Any faces with which it leaves its phase are passed over, so its faces needn't be those that it has at other thicknesses.", "r²SCAN+rVV10": 1126.3, "r²SCAN": 998.1, "PBEsol": 956.1, "LDA": 1107.8, "one-shot HSE06": 936.5, "HSE06": 936.5}, {"member": "Hf0.5Zr0.5O2", "note": "A film that we count as having left this phase is 0.28 J/m² lower in r²SCAN+rVV10. Any faces with which it leaves its phase are passed over, so its faces needn't be those that it has at other thicknesses.", "r²SCAN+rVV10": 1164.7, "r²SCAN": 1032.0, "PBEsol": 986.9, "LDA": 1137.1, "one-shot HSE06": 962.1, "HSE06": 960.9}], "agreement": {"margin": 3.0, "all methods": {"on_each_member's_sign": {"agree": 3, "disagree": 0}, "on_each_pair's_order": {"agree": 3, "disagree": 0}}, "r²SCAN against r²SCAN+rVV10": {"on_each_member's_sign": {"agree": 3, "disagree": 0}, "on_each_pair's_order": {"agree": 3, "disagree": 0}, "mean_difference": -133.0, "mean_absolute_difference_as_percent_of_the_mean_size": 11.3, "mean_absolute_difference_in_changes_between_members_as_percent_of_their_mean_size": 8.8}, "PBEsol against r²SCAN+rVV10": {"on_each_member's_sign": {"agree": 3, "disagree": 0}, "on_each_pair's_order": {"agree": 3, "disagree": 0}, "mean_difference": -180.0, "mean_absolute_difference_as_percent_of_the_mean_size": 15.4, "mean_absolute_difference_in_changes_between_members_as_percent_of_their_mean_size": 22.2}, "LDA against r²SCAN+rVV10": {"on_each_member's_sign": {"agree": 3, "disagree": 0}, "on_each_pair's_order": {"agree": 3, "disagree": 0}, "mean_difference": -29.7, "mean_absolute_difference_as_percent_of_the_mean_size": 2.5, "mean_absolute_difference_in_changes_between_members_as_percent_of_their_mean_size": 24.2}, "one-shot HSE06 against r²SCAN+rVV10": {"on_each_member's_sign": {"agree": 3, "disagree": 0}, "on_each_pair's_order": {"agree": 3, "disagree": 0}, "mean_difference": -204.0, "mean_absolute_difference_as_percent_of_the_mean_size": 17.4, "mean_absolute_difference_in_changes_between_members_as_percent_of_their_mean_size": 30.6}, "HSE06 against r²SCAN+rVV10": {"on_each_member's_sign": {"agree": 3, "disagree": 0}, "on_each_pair's_order": {"agree": 3, "disagree": 0}, "mean_difference": -206.0, "mean_absolute_difference_as_percent_of_the_mean_size": 17.5, "mean_absolute_difference_in_changes_between_members_as_percent_of_their_mean_size": 33.2}}}, {"quantity": "the film's gap, in eV", "methods_and_checks": ["Single points, in VASP unless another code is named, on r²SCAN+rVV10 structures that the learned potential PET-MAD searched, at 0 K with static nuclei. One-shot HSE06 is HSE06's energy and levels on r²SCAN+rVV10's orbitals, without self-consistency. The crystals' ionisation energies in HSE06, one-shot or self-consistent, against 9 from photoemission on oxides and GaN: 7% off on average (our mark is 10%), and 3 are too large in size; the changes between them are 71% off (mark 50%), and 24 of 27 go the right way. This missed our marks. A search with twice the effort, from another seed, found a lower form, by over 0.02 J/m², in 0 of 40 bare films that keep their phase. The largest gain was 0.00 J/m², or 0% of their mean surface energy. The records give the forms so found, but a film with no such start may have missed as much. One-shot gaps are wider than self-consistent ones by 10% in TiO2, 32% in CeO2, and within 5% of them in our other compounds that had both."], "members": [{"member": "HfO2", "note": "A film that we count as having left this phase is 0.32 J/m² lower in r²SCAN+rVV10. Any faces with which it leaves its phase are passed over, so its faces needn't be those that it has at other thicknesses.", "r²SCAN+rVV10": 4.1, "one-shot HSE06": 5.24, "HSE06": 5.09}, {"member": "ZrO2", "note": "A film that we count as having left this phase is 0.29 J/m² lower in r²SCAN+rVV10. Any faces with which it leaves its phase are passed over, so its faces needn't be those that it has at other thicknesses.", "r²SCAN+rVV10": 3.93, "one-shot HSE06": 5.12, "HSE06": 5.0}, {"member": "Hf0.5Zr0.5O2", "note": "A film that we count as having left this phase is 0.28 J/m² lower in r²SCAN+rVV10. Any faces with which it leaves its phase are passed over, so its faces needn't be those that it has at other thicknesses.", "r²SCAN+rVV10": 4.0, "one-shot HSE06": 5.21, "HSE06": 5.08}], "agreement": {"margin": 0.05, "all methods": {"on_each_member's_sign": {"agree": 3, "disagree": 0}, "on_each_pair's_order": {"agree": 2, "disagree": 0, "too_close_to_tell": 1}}, "one-shot HSE06 against r²SCAN+rVV10": {"on_each_member's_sign": {"agree": 3, "disagree": 0}, "on_each_pair's_order": {"agree": 2, "disagree": 0, "too_close_to_tell": 1}, "mean_difference": 1.18, "mean_absolute_difference_as_percent_of_the_mean_size": 29.4, "mean_absolute_difference_in_changes_between_members_as_percent_of_their_mean_size": 41.2}, "HSE06 against r²SCAN+rVV10": {"on_each_member's_sign": {"agree": 3, "disagree": 0}, "on_each_pair's_order": {"agree": 2, "disagree": 0, "too_close_to_tell": 1}, "mean_difference": 1.05, "mean_absolute_difference_as_percent_of_the_mean_size": 26.1, "mean_absolute_difference_in_changes_between_members_as_percent_of_their_mean_size": 52.9}}}, {"quantity": "the crystal's ionisation energy through the film's faces, as their mean, in eV", "methods_and_checks": ["Single points, in VASP unless another code is named, on r²SCAN+rVV10 structures that the learned potential PET-MAD searched, at 0 K with static nuclei. One-shot HSE06 is HSE06's energy and levels on r²SCAN+rVV10's orbitals, without self-consistency. The crystals' ionisation energies in HSE06, one-shot or self-consistent, against 9 from photoemission on oxides and GaN: 7% off on average (our mark is 10%), and 3 are too large in size; the changes between them are 71% off (mark 50%), and 24 of 27 go the right way. This missed our marks. A search with twice the effort, from another seed, found a lower form, by over 0.02 J/m², in 0 of 40 bare films that keep their phase. The largest gain was 0.00 J/m², or 0% of their mean surface energy. The records give the forms so found, but a film with no such start may have missed as much. One-shot gaps are wider than self-consistent ones by 10% in TiO2, 32% in CeO2, and within 5% of them in our other compounds that had both."], "members": [{"member": "HfO2", "note": "A film that we count as having left this phase is 0.32 J/m² lower in r²SCAN+rVV10. Any faces with which it leaves its phase are passed over, so its faces needn't be those that it has at other thicknesses.", "r²SCAN+rVV10": 7.74, "one-shot HSE06": 8.48, "HSE06": 8.46}, {"member": "ZrO2", "note": "A film that we count as having left this phase is 0.29 J/m² lower in r²SCAN+rVV10. Any faces with which it leaves its phase are passed over, so its faces needn't be those that it has at other thicknesses.", "r²SCAN+rVV10": 7.56, "one-shot HSE06": 8.29, "HSE06": 8.28}, {"member": "Hf0.5Zr0.5O2", "note": "A film that we count as having left this phase is 0.28 J/m² lower in r²SCAN+rVV10. Any faces with which it leaves its phase are passed over, so its faces needn't be those that it has at other thicknesses.", "r²SCAN+rVV10": 7.6, "one-shot HSE06": 8.34, "HSE06": 8.33}], "agreement": {"margin": 0.05, "all methods": {"on_each_member's_sign": {"agree": 3, "disagree": 0}, "on_each_pair's_order": {"agree": 2, "disagree": 0, "too_close_to_tell": 1}}, "one-shot HSE06 against r²SCAN+rVV10": {"on_each_member's_sign": {"agree": 3, "disagree": 0}, "on_each_pair's_order": {"agree": 2, "disagree": 0, "too_close_to_tell": 1}, "mean_difference": 0.737, "mean_absolute_difference_as_percent_of_the_mean_size": 9.7, "mean_absolute_difference_in_changes_between_members_as_percent_of_their_mean_size": 5.6}, "HSE06 against r²SCAN+rVV10": {"on_each_member's_sign": {"agree": 3, "disagree": 0}, "on_each_pair's_order": {"agree": 2, "disagree": 0, "too_close_to_tell": 1}, "mean_difference": 0.723, "mean_absolute_difference_as_percent_of_the_mean_size": 9.5, "mean_absolute_difference_in_changes_between_members_as_percent_of_their_mean_size": 5.6}}}, {"quantity": "the mean surface stress, in N/m", "methods_and_checks": ["Single points, in VASP unless another code is named, on r²SCAN+rVV10 structures that the learned potential PET-MAD searched, at 0 K with static nuclei. One-shot HSE06 is HSE06's energy and levels on r²SCAN+rVV10's orbitals, without self-consistency. It hasn't been checked against measurements. A search with twice the effort, from another seed, found a lower form, by over 0.02 J/m², in 0 of 40 bare films that keep their phase. The largest gain was 0.00 J/m², or 0% of their mean surface energy. The records give the forms so found, but a film with no such start may have missed as much."], "members": [{"member": "HfO2", "note": "A film that we count as having left this phase is 0.32 J/m² lower in r²SCAN+rVV10. Any faces with which it leaves its phase are passed over, so its faces needn't be those that it has at other thicknesses.", "r²SCAN+rVV10": 2.18}, {"member": "ZrO2", "note": "A film that we count as having left this phase is 0.29 J/m² lower in r²SCAN+rVV10. Any faces with which it leaves its phase are passed over, so its faces needn't be those that it has at other thicknesses.", "r²SCAN+rVV10": 2.02}, {"member": "Hf0.5Zr0.5O2", "note": "A film that we count as having left this phase is 0.28 J/m² lower in r²SCAN+rVV10. Any faces with which it leaves its phase are passed over, so its faces needn't be those that it has at other thicknesses.", "r²SCAN+rVV10": 2.13}]}]}